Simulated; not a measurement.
{"material": "amorphous Sm₀.₆Al₀.₄O₁.₅ on 4H-SiC", "family": "amorphous insulators on GaN and silicon carbide", "design": {"channel": "4H-SiC", "host": "Sm", "guest": "Al", "share": 0.4, "nitrogen": 0}, "what": "one periodic stack of amorphous Sm₀.₆Al₀.₄O₁.₅ and 4H-SiC(0001), with two interfaces", "formula": "Al16Sm24C120H24O72Si120", "method": "Quenched from the melt with the learned potential PET-MAD, and partly relaxed in r²SCAN (our DFT code) with the channel's inner planes held. The barriers use this stack's line-up, HSE06 edges for the channel, and dielectric-dependent PBE0 edges for the vibrating glass. The channel is two mirrored halves, whose backs are capped with hydrogen and face each other across a gap.", "check_against_measurements": {"summary": "Barriers for holes were compared with 18 photoemission values from three groups, mostly of simple oxides on GaN. A change of insulator within one group's values was 0.63 eV off, against 1.03 eV for predicting no change, but among the metal oxides alone it was hardly better than predicting no change. Barriers for electrons failed the same check (1.6 eV off, no better than no change), and oxynitrides, the interface's own dipole and the other properties are unchecked.", "properties": {"barrier for holes": {"bar": "missed, with an error in a change of 0.63 eV, where 0.5 was allowed and predicting no change gives 1.03", "least_change_taken_as_resolved": "0.65 eV"}}, "failed": {"barrier for electrons": "an error in a change of 1.63 eV, against a bar of 0.50 and 1.60 for predicting no change"}}, "known_limit": "Against 12 measured cases on GaN and SiC, ten of this method's conduction edges were within about 0.8 eV, as often high as low. MgO's was about 3 eV too low, and that of an oxide of Al and Ti 1.5 eV too high. So a change in the barrier for electrons between insulators was no better than predicting none. Where our DFT code holds a lanthanide's 4f shell in the core, it uses pslibrary's PAW files with an added f projector. That projector was set by agreement with VASP, so a repeat in VASP isn't wholly independent.", "caveats": ["The learned potential treated Sm as Y. DFT has Sm with its 4f shell in the core, so the edges leave out any 4f levels.", "By our own rule, a cell is partly crystallised if its cations' strongest Bragg peak is over half a perfect crystal's. Glassy ones have 0.15 to 0.4 of it, and some lie between.", "The hybrid's gaps of these glasses can miss those of real films by about 2 eV either way. Silica's is 9.9 eV against a measured 8.9 (Afanas'ev and Stesmans, 2000), and MgO's barriers on GaN are 2.3 eV for holes and 0.1 for electrons, against a measured 1.2 and 2.8 (Supardan and colleagues, 2019)."], "quench_ps": 13.8, "partly_crystallised": false, "strongest_bragg_peak_of_the_cations": 0.246, "barriers_ev": {"electrons": 1.026, "holes": 1.861}, "r2scan_gap_at_one_k_point_ev": 2.816, "largest_force_left_ev_angstrom": 0.264, "structure_from_learned_potential": {"lattice_angstrom": [[9.228, 5.328, 0.0], [-9.228, 5.328, 0.0], [0.0, 0.0, 45.286]], "sites_fractional": [["Si", 0.0022, 0.5028, 0.6035], ["Si", 0.1596, 0.8295, 0.6027], ["Si", 0.9979, 0.9938, 0.6057], ["Si", 0.166, 0.3323, 0.6058], ["Si", 0.3302, 0.667, 0.6052], ["Si", 0.3315, 0.1624, 0.6049], ["Si", 0.4992, 0.496, 0.6073], ["Si", 0.6679, 0.8311, 0.6062], ["Si", 0.4982, 0.0007, 0.6063], ["Si", 0.6666, 0.3319, 0.6043], ["Si", 0.826, 0.6622, 0.6053], ["Si", 0.8335, 0.1689, 0.6047], ["C", 0.1665, 0.6667, 0.59], ["C", 0.3309, 0.9958, 0.5909], ["C", 0.1635, 0.1638, 0.592], ["C", 0.3338, 0.4997, 0.5928], ["C", 0.5007, 0.8336, 0.5929], ["C", 0.4992, 0.3318, 0.5917], ["C", 0.6618, 0.6636, 0.5914], ["C", 0.8335, 0.0, 0.5923], ["C", 0.6652, 0.165, 0.5912], ["C", 0.833, 0.4999, 0.591], ["C", 0.9933, 0.8292, 0.5905], ["C", 0.0007, 0.3342, 0.5911], ["Si", 0.1668, 0.6666, 0.5488], ["Si", 0.3334, 0.9994, 0.5494], ["Si", 0.1657, 0.166, 0.5499], ["Si", 0.3339, 0.5, 0.5502], ["Si", 0.5003, 0.8334, 0.5502], ["Si", 0.4999, 0.3335, 0.5498], ["Si", 0.6653, 0.6659, 0.5498], ["Si", 0.8335, 1.0, 0.5499], ["Si", 0.6661, 0.1662, 0.5495], ["Si", 0.8332, 0.5002, 0.5493], ["Si", 0.9983, 0.8327, 0.5491], ["Si", 0.0002, 0.3333, 0.5494], ["C", 0.1667, 0.5, 0.5358], ["C", 0.3333, 0.8333, 0.5358], ["C", 0.1667, 1.0, 0.5358], ["C", 0.3333, 0.3333, 0.5358], ["C", 0.5, 0.6667, 0.5358], ["C", 0.5, 0.1667, 0.5358], ["C", 0.6667, 0.5, 0.5358], ["C", 0.8333, 0.8333, 0.5358], ["C", 0.6667, 1.0, 0.5358], ["C", 0.8333, 0.3333, 0.5358], ["C", 0.0, 0.6667, 0.5358], ["C", 0.0, 0.1667, 0.5358], ["Si", 0.1667, 0.5, 0.4939], ["Si", 0.3333, 0.8333, 0.4939], ["Si", 0.1667, 1.0, 0.4939], ["Si", 0.3333, 0.3333, 0.4939], ["Si", 0.5, 0.6667, 0.4939], ["Si", 0.5, 0.1667, 0.4939], ["Si", 0.6667, 0.5, 0.4939], ["Si", 0.8333, 0.8333, 0.4939], ["Si", 0.6667, 1.0, 0.4939], ["Si", 0.8333, 0.3333, 0.4939], ["Si", 0.0, 0.6667, 0.4939], ["Si", 0.0, 0.1667, 0.4939], ["C", 0.1667, 0.6667, 0.48], ["C", 0.3333, 0.0, 0.48], ["C", 0.1667, 0.1667, 0.48], ["C", 0.3333, 0.5, 0.48], ["C", 0.5, 0.8333, 0.48], ["C", 0.5, 0.3333, 0.48], ["C", 0.6667, 0.6667, 0.48], ["C", 0.8333, 0.0, 0.48], ["C", 0.6667, 0.1667, 0.48], ["C", 0.8333, 0.5, 0.48], ["C", 0.0, 0.8333, 0.48], ["C", 0.0, 0.3333, 0.48], ["Si", 0.1667, 0.6667, 0.4383], ["Si", 0.3333, 0.0, 0.4383], ["Si", 0.1667, 0.1667, 0.4383], ["Si", 0.3333, 0.5, 0.4383], ["Si", 0.5, 0.8333, 0.4383], ["Si", 0.5, 0.3333, 0.4383], ["Si", 0.6667, 0.6667, 0.4383], ["Si", 0.8333, 0.0, 0.4383], ["Si", 0.6667, 0.1667, 0.4383], ["Si", 0.8333, 0.5, 0.4383], ["Si", 0.0, 0.8333, 0.4383], ["Si", 0.0, 0.3333, 0.4383], ["C", 1.0, 0.5, 0.4246], ["C", 0.1667, 0.8333, 0.4246], ["C", 0.0, 0.0, 0.4246], ["C", 0.1667, 0.3333, 0.4246], ["C", 0.3333, 0.6667, 0.4246], ["C", 0.3333, 0.1667, 0.4246], ["C", 0.5, 0.5, 0.4246], ["C", 0.6667, 0.8333, 0.4246], ["C", 0.5, 1.0, 0.4246], ["C", 0.6667, 0.3333, 0.4246], ["C", 0.8333, 0.6667, 0.4246], ["C", 0.8333, 0.1667, 0.4246], ["Si", 1.0, 0.5, 0.3827], ["Si", 0.1667, 0.8333, 0.3827], ["Si", 0.0, 0.0, 0.3827], ["Si", 0.1667, 0.3333, 0.3827], ["Si", 0.3333, 0.6667, 0.3827], ["Si", 0.3333, 0.1667, 0.3827], ["Si", 0.5, 0.5, 0.3827], ["Si", 0.6667, 0.8333, 0.3827], ["Si", 0.5, 1.0, 0.3827], ["Si", 0.6667, 0.3333, 0.3827], ["Si", 0.8333, 0.6667, 0.3827], ["Si", 0.8333, 0.1667, 0.3827], ["C", 0.1667, 0.6667, 0.3688], ["C", 0.3333, 0.0, 0.3688], ["C", 0.1667, 0.1667, 0.3688], ["C", 0.3333, 0.5, 0.3688], ["C", 0.5, 0.8333, 0.3688], ["C", 0.5, 0.3333, 0.3688], ["C", 0.6667, 0.6667, 0.3688], ["C", 0.8333, 0.0, 0.3688], ["C", 0.6667, 0.1667, 0.3688], ["C", 0.8333, 0.5, 0.3688], ["C", 0.0, 0.8333, 0.3688], ["C", 0.0, 0.3333, 0.3688], ["H", 0.1667, 0.6667, 0.3452], ["H", 0.3333, 0.0, 0.3452], ["H", 0.1667, 0.1667, 0.3452], ["H", 0.3333, 0.5, 0.3452], ["H", 0.5, 0.8333, 0.3452], ["H", 0.5, 0.3333, 0.3452], ["H", 0.6667, 0.6667, 0.3452], ["H", 0.8333, 0.0, 0.3452], ["H", 0.6667, 0.1667, 0.3452], ["H", 0.8333, 0.5, 0.3452], ["H", 0.0, 0.8333, 0.3452], ["H", 0.0, 0.3333, 0.3452], ["Si", 0.0047, 0.5053, 0.9979], ["Si", 0.1688, 0.8352, 0.0001], ["Si", 0.0029, 0.006, 0.9994], ["Si", 0.1714, 0.3379, 0.0011], ["Si", 0.3359, 0.6686, 0.0029], ["Si", 0.3327, 0.1741, 0.0007], ["Si", 0.5038, 0.506, 1.0], ["Si", 0.6722, 0.8362, 0.9996], ["Si", 0.4991, 0.0014, 0.0018], ["Si", 0.6672, 0.3382, 0.0001], ["Si", 0.8387, 0.6731, 0.9987], ["Si", 0.8304, 0.171, 0.9962], ["C", 0.1678, 0.6692, 0.0144], ["C", 0.3326, 0.0044, 0.0136], ["C", 0.1665, 0.1696, 0.0147], ["C", 0.337, 0.5031, 0.0149], ["C", 0.504, 0.8359, 0.0145], ["C", 0.5012, 0.338, 0.0142], ["C", 0.6711, 0.6699, 0.0135], ["C", 0.8356, 0.0069, 0.0122], ["C", 0.6679, 0.1702, 0.0131], ["C", 0.8374, 0.5044, 0.0126], ["C", 0.0034, 0.8386, 0.0132], ["C", 0.9994, 0.3353, 0.0116], ["Si", 0.1661, 0.6668, 0.0559], ["Si", 0.3327, 0.0007, 0.0557], ["Si", 0.1664, 0.1668, 0.056], ["Si", 0.3342, 0.5002, 0.0562], ["Si", 0.5011, 0.8337, 0.056], ["Si", 0.5003, 0.3343, 0.0557], ["Si", 0.6675, 0.667, 0.0554], ["Si", 0.8338, 0.0019, 0.0549], ["Si", 0.6678, 0.1675, 0.0553], ["Si", 0.8343, 0.501, 0.055], ["Si", 0.0004, 0.8342, 0.0553], ["Si", 0.999, 0.3332, 0.0547], ["C", 0.1667, 0.5, 0.0694], ["C", 0.3333, 0.8333, 0.0694], ["C", 0.1667, 1.0, 0.0694], ["C", 0.3333, 0.3333, 0.0694], ["C", 0.5, 0.6667, 0.0694], ["C", 0.5, 0.1667, 0.0694], ["C", 0.6667, 0.5, 0.0694], ["C", 0.8333, 0.8333, 0.0694], ["C", 0.6667, 1.0, 0.0694], ["C", 0.8333, 0.3333, 0.0694], ["C", 0.0, 0.6667, 0.0694], ["C", 0.0, 0.1667, 0.0694], ["Si", 0.1667, 0.5, 0.1112], ["Si", 0.3333, 0.8333, 0.1112], ["Si", 0.1667, 1.0, 0.1112], ["Si", 0.3333, 0.3333, 0.1112], ["Si", 0.5, 0.6667, 0.1112], ["Si", 0.5, 0.1667, 0.1112], ["Si", 0.6667, 0.5, 0.1112], ["Si", 0.8333, 0.8333, 0.1112], ["Si", 0.6667, 1.0, 0.1112], ["Si", 0.8333, 0.3333, 0.1112], ["Si", 0.0, 0.6667, 0.1112], ["Si", 0.0, 0.1667, 0.1112], ["C", 0.1667, 0.6667, 0.1251], ["C", 0.3333, 0.0, 0.1251], ["C", 0.1667, 0.1667, 0.1251], ["C", 0.3333, 0.5, 0.1251], ["C", 0.5, 0.8333, 0.1251], ["C", 0.5, 0.3333, 0.1251], ["C", 0.6667, 0.6667, 0.1251], ["C", 0.8333, 0.0, 0.1251], ["C", 0.6667, 0.1667, 0.1251], ["C", 0.8333, 0.5, 0.1251], ["C", 0.0, 0.8333, 0.1251], ["C", 0.0, 0.3333, 0.1251], ["Si", 0.1667, 0.6667, 0.1668], ["Si", 0.3333, 0.0, 0.1668], ["Si", 0.1667, 0.1667, 0.1668], ["Si", 0.3333, 0.5, 0.1668], ["Si", 0.5, 0.8333, 0.1668], ["Si", 0.5, 0.3333, 0.1668], ["Si", 0.6667, 0.6667, 0.1668], ["Si", 0.8333, 0.0, 0.1668], ["Si", 0.6667, 0.1667, 0.1668], ["Si", 0.8333, 0.5, 0.1668], ["Si", 0.0, 0.8333, 0.1668], ["Si", 0.0, 0.3333, 0.1668], ["C", 1.0, 0.5, 0.1806], ["C", 0.1667, 0.8333, 0.1806], ["C", 0.0, 0.0, 0.1806], ["C", 0.1667, 0.3333, 0.1806], ["C", 0.3333, 0.6667, 0.1806], ["C", 0.3333, 0.1667, 0.1806], ["C", 0.5, 0.5, 0.1806], ["C", 0.6667, 0.8333, 0.1806], ["C", 0.5, 1.0, 0.1806], ["C", 0.6667, 0.3333, 0.1806], ["C", 0.8333, 0.6667, 0.1806], ["C", 0.8333, 0.1667, 0.1806], ["Si", 1.0, 0.5, 0.2224], ["Si", 0.1667, 0.8333, 0.2224], ["Si", 0.0, 0.0, 0.2224], ["Si", 0.1667, 0.3333, 0.2224], ["Si", 0.3333, 0.6667, 0.2224], ["Si", 0.3333, 0.1667, 0.2224], ["Si", 0.5, 0.5, 0.2224], ["Si", 0.6667, 0.8333, 0.2224], ["Si", 0.5, 1.0, 0.2224], ["Si", 0.6667, 0.3333, 0.2224], ["Si", 0.8333, 0.6667, 0.2224], ["Si", 0.8333, 0.1667, 0.2224], ["C", 0.1667, 0.6667, 0.2363], ["C", 0.3333, 0.0, 0.2363], ["C", 0.1667, 0.1667, 0.2363], ["C", 0.3333, 0.5, 0.2363], ["C", 0.5, 0.8333, 0.2363], ["C", 0.5, 0.3333, 0.2363], ["C", 0.6667, 0.6667, 0.2363], ["C", 0.8333, 0.0, 0.2363], ["C", 0.6667, 0.1667, 0.2363], ["C", 0.8333, 0.5, 0.2363], ["C", 0.0, 0.8333, 0.2363], ["C", 0.0, 0.3333, 0.2363], ["H", 0.1667, 0.6667, 0.2599], ["H", 0.3333, 0.0, 0.2599], ["H", 0.1667, 0.1667, 0.2599], ["H", 0.3333, 0.5, 0.2599], ["H", 0.5, 0.8333, 0.2599], ["H", 0.5, 0.3333, 0.2599], ["H", 0.6667, 0.6667, 0.2599], ["H", 0.8333, 0.0, 0.2599], ["H", 0.6667, 0.1667, 0.2599], ["H", 0.8333, 0.5, 0.2599], ["H", 0.0, 0.8333, 0.2599], ["H", 0.0, 0.3333, 0.2599], ["O", 0.3075, 0.666, 0.6413], ["Sm", 0.8301, 0.0026, 0.8619], ["O", 0.5053, 0.0105, 0.6426], ["Sm", 0.4082, 0.1044, 0.6789], ["O", 0.6145, 0.759, 0.7479], ["Al", 0.8565, 0.3686, 0.6594], ["O", 0.4753, 0.349, 0.9166], ["O", 0.4772, 0.7551, 0.6944], ["O", 0.2896, 0.7413, 0.9146], ["O", 0.3016, 0.0292, 0.9055], ["O", 0.1614, 0.5769, 0.6926], ["O", 0.821, 0.9587, 0.6932], ["Sm", 0.2687, 0.1958, 0.8838], ["O", 0.3644, 0.3105, 0.7766], ["O", 0.1316, 0.8073, 0.6385], ["O", 0.8527, 0.8145, 0.8496], ["Sm", 0.3795, 0.9094, 0.8792], ["Sm", 0.6349, 0.9695, 0.6748], ["O", 0.5895, 0.3909, 0.8418], ["O", 0.2117, 0.4314, 0.8036], ["O", 0.3316, 0.6698, 0.9664], ["Sm", 0.313, 0.5048, 0.6757], ["O", 0.236, 0.7242, 0.8097], ["O", 0.2346, 0.5735, 0.7561], ["O", 0.8601, 0.2755, 0.6923], ["Sm", 0.7615, 0.3645, 0.8579], ["O", 0.0332, 0.0351, 0.899], ["O", 0.9271, 0.1458, 0.8228], ["Al", 0.954, 0.7395, 0.8655], ["O", 0.1912, 0.3417, 0.9654], ["O", 0.596, 0.916, 0.8548], ["O", 0.1468, 0.32, 0.7056], ["O", 0.6849, 0.3429, 0.6408], ["Sm", 0.4945, 0.8557, 0.8102], ["Sm", 0.1479, 0.2005, 0.8017], ["Al", 0.6564, 0.4855, 0.6667], ["O", 0.3305, 0.1919, 0.9643], ["O", 0.5003, 0.5047, 0.9633], ["O", 0.8005, 0.6536, 0.6412], ["Sm", 0.5113, 0.8372, 0.9393], ["O", 0.9007, 0.6913, 0.903], ["Al", 0.1109, 0.914, 0.6698], ["Sm", 0.4799, 0.1592, 0.9355], ["O", 0.8964, 0.8193, 0.7533], ["O", 0.1434, 0.8329, 0.859], ["O", 0.009, 0.5116, 0.6405], ["O", 0.5037, 0.4876, 0.644], ["Sm", 0.7057, 0.616, 0.8219], ["O", 0.2781, 0.2067, 0.8378], ["Sm", 0.041, 0.8768, 0.9303], ["Sm", 0.8591, 0.6367, 0.727], ["Sm", 0.0223, 0.4021, 0.7317], ["O", 0.1824, 0.0869, 0.6883], ["O", 0.0811, 0.7097, 0.74], ["Sm", 0.4198, 0.5379, 0.7727], ["O", 0.5812, 0.2284, 0.7689], ["O", 0.8116, 0.4783, 0.6844], ["O", 0.0091, 0.0132, 0.963], ["Al", 0.5627, 0.6746, 0.7144], ["O", 0.2301, 0.3331, 0.9126], ["O", 0.4035, 0.9943, 0.8317], ["O", 0.4565, 0.9144, 0.763], ["O", 0.6608, 0.3381, 0.9641], ["Al", 0.7581, 0.3821, 0.7774], ["O", 0.5419, 0.679, 0.8089], ["O", 0.8251, 0.1774, 0.9581], ["O", 0.9554, 0.7973, 0.6886], ["O", 0.6742, 0.8346, 0.9638], ["O", 0.5789, 0.0353, 0.9121], ["Al", 0.7536, 0.189, 0.9205], ["O", 0.8109, 0.4051, 0.7388], ["Al", 0.7108, 0.3093, 0.7075], ["O", 0.0898, 0.1148, 0.7533], ["O", 0.1655, 0.3339, 0.6421], ["Al", 0.8772, 0.2402, 0.7982], ["Al", 0.1533, 0.5509, 0.7925], ["O", 0.6784, 0.6446, 0.6908], ["Sm", 0.4574, 0.2161, 0.8109], ["O", 0.5929, 0.1068, 0.7105], ["Al", 0.1868, 0.6713, 0.9473], ["Sm", 0.2978, 0.7627, 0.7261], ["Sm", 0.2939, 0.2511, 0.7281], ["Al", 0.5031, 0.0791, 0.7465], ["O", 0.732, 0.5302, 0.7813], ["O", 0.0278, 0.5226, 0.9615], ["O", 0.2475, 0.859, 0.6844], ["Sm", 0.7099, 0.5124, 0.9309], ["O", 0.3292, 0.1477, 0.6398], ["O", 0.177, 0.9769, 0.7999], ["O", 0.8583, 0.173, 0.7623], ["O", 0.8396, 0.1879, 0.6412], ["O", 0.9915, 0.9694, 0.6427], ["Sm", 0.832, 0.9693, 0.7438], ["Al", 0.2157, 0.8726, 0.8232], ["Sm", 0.0237, 0.1875, 0.9316], ["O", 0.4201, 0.4966, 0.7208], ["O", 0.4907, 0.9949, 0.9659], ["Sm", 0.1247, 0.9249, 0.7552], ["O", 0.8825, 0.5783, 0.8452], ["O", 0.7252, 0.3295, 0.908], ["Sm", 0.0172, 0.1602, 0.6737], ["O", 0.3407, 0.0611, 0.7319], ["O", 0.5518, 0.3284, 0.6946], ["O", 0.8728, 0.1791, 0.8961], ["O", 0.9653, 0.4326, 0.7858], ["Al", 0.8125, 0.7992, 0.6676], ["O", 0.17, 0.8206, 0.9631], ["Al", 0.3499, 0.362, 0.9433], ["O", 0.6864, 0.8364, 0.6427], ["O", 0.7379, 0.2658, 0.8133], ["O", 0.8489, 0.6837, 0.9626], ["Al", 0.1713, 0.6882, 0.6618]]}, "structure_after_r2scan": {"lattice_angstrom": [[9.228, 5.328, 0.0], [-9.228, 5.328, 0.0], [0.0, 0.0, 45.286]], "sites_fractional": [["Si", 0.0002, 0.5, 0.6032], ["Si", 0.1578, 0.8271, 0.6022], ["Si", 0.996, 0.9904, 0.6053], ["Si", 0.1634, 0.3288, 0.605], ["Si", 0.3287, 0.6652, 0.6047], ["Si", 0.3297, 0.162, 0.6041], ["Si", 0.4986, 0.4937, 0.6063], ["Si", 0.6666, 0.8287, 0.6054], ["Si", 0.4962, 0.998, 0.6049], ["Si", 0.6649, 0.3298, 0.6038], ["Si", 0.8259, 0.6601, 0.6044], ["Si", 0.8315, 0.167, 0.6045], ["C", 0.1646, 0.6644, 0.5896], ["C", 0.3288, 0.9943, 0.5907], ["C", 0.1614, 0.1612, 0.5914], ["C", 0.3322, 0.4975, 0.5925], ["C", 0.4993, 0.831, 0.5923], ["C", 0.4985, 0.3298, 0.591], ["C", 0.6616, 0.662, 0.5909], ["C", 0.8323, 0.9987, 0.5922], ["C", 0.6639, 0.1635, 0.5908], ["C", 0.8317, 0.4973, 0.5906], ["C", 0.9925, 0.8273, 0.5899], ["C", 0.9987, 0.3321, 0.5908], ["Si", 0.1663, 0.6661, 0.5487], ["Si", 0.3328, 0.999, 0.5493], ["Si", 0.1651, 0.1654, 0.5497], ["Si", 0.3337, 0.4997, 0.5501], ["Si", 0.5001, 0.8328, 0.55], ["Si", 0.5, 0.3331, 0.5495], ["Si", 0.6653, 0.6657, 0.5495], ["Si", 0.8335, 1.0, 0.5499], ["Si", 0.666, 0.1661, 0.5493], ["Si", 0.833, 0.4998, 0.5492], ["Si", 0.9982, 0.8324, 0.5489], ["Si", 0.9998, 0.333, 0.5493], ["C", 0.1667, 0.5, 0.5358], ["C", 0.3333, 0.8333, 0.5358], ["C", 0.1667, 1.0, 0.5358], ["C", 0.3333, 0.3333, 0.5358], ["C", 0.5, 0.6667, 0.5358], ["C", 0.5, 0.1667, 0.5358], ["C", 0.6667, 0.5, 0.5358], ["C", 0.8333, 0.8333, 0.5358], ["C", 0.6667, 1.0, 0.5358], ["C", 0.8333, 0.3333, 0.5358], ["C", 0.0, 0.6667, 0.5358], ["C", 0.0, 0.1667, 0.5358], ["Si", 0.1667, 0.5, 0.4939], ["Si", 0.3333, 0.8333, 0.4939], ["Si", 0.1667, 1.0, 0.4939], ["Si", 0.3333, 0.3333, 0.4939], ["Si", 0.5, 0.6667, 0.4939], ["Si", 0.5, 0.1667, 0.4939], ["Si", 0.6667, 0.5, 0.4939], ["Si", 0.8333, 0.8333, 0.4939], ["Si", 0.6667, 1.0, 0.4939], ["Si", 0.8333, 0.3333, 0.4939], ["Si", 0.0, 0.6667, 0.4939], ["Si", 0.0, 0.1667, 0.4939], ["C", 0.1667, 0.6667, 0.48], ["C", 0.3333, 0.0, 0.48], ["C", 0.1667, 0.1667, 0.48], ["C", 0.3333, 0.5, 0.48], ["C", 0.5, 0.8333, 0.48], ["C", 0.5, 0.3333, 0.48], ["C", 0.6667, 0.6667, 0.48], ["C", 0.8333, 0.0, 0.48], ["C", 0.6667, 0.1667, 0.48], ["C", 0.8333, 0.5, 0.48], ["C", 0.0, 0.8333, 0.48], ["C", 0.0, 0.3333, 0.48], ["Si", 0.1667, 0.6667, 0.4383], ["Si", 0.3333, 0.0, 0.4383], ["Si", 0.1667, 0.1667, 0.4383], ["Si", 0.3333, 0.5, 0.4383], ["Si", 0.5, 0.8333, 0.4383], ["Si", 0.5, 0.3333, 0.4383], ["Si", 0.6667, 0.6667, 0.4383], ["Si", 0.8333, 0.0, 0.4383], ["Si", 0.6667, 0.1667, 0.4383], ["Si", 0.8333, 0.5, 0.4383], ["Si", 0.0, 0.8333, 0.4383], ["Si", 0.0, 0.3333, 0.4383], ["C", 1.0, 0.5, 0.4246], ["C", 0.1667, 0.8333, 0.4246], ["C", 0.0, 0.0, 0.4246], ["C", 0.1667, 0.3333, 0.4246], ["C", 0.3333, 0.6667, 0.4246], ["C", 0.3333, 0.1667, 0.4246], ["C", 0.5, 0.5, 0.4246], ["C", 0.6667, 0.8333, 0.4246], ["C", 0.5, 1.0, 0.4246], ["C", 0.6667, 0.3333, 0.4246], ["C", 0.8333, 0.6667, 0.4246], ["C", 0.8333, 0.1667, 0.4246], ["Si", 1.0, 0.5, 0.3827], ["Si", 0.1667, 0.8333, 0.3827], ["Si", 0.0, 0.0, 0.3827], ["Si", 0.1667, 0.3333, 0.3827], ["Si", 0.3333, 0.6667, 0.3827], ["Si", 0.3333, 0.1667, 0.3827], ["Si", 0.5, 0.5, 0.3827], ["Si", 0.6667, 0.8333, 0.3827], ["Si", 0.5, 1.0, 0.3827], ["Si", 0.6667, 0.3333, 0.3827], ["Si", 0.8333, 0.6667, 0.3827], ["Si", 0.8333, 0.1667, 0.3827], ["C", 0.1667, 0.6667, 0.3688], ["C", 0.3333, 0.0, 0.3688], ["C", 0.1667, 0.1667, 0.3688], ["C", 0.3333, 0.5, 0.3688], ["C", 0.5, 0.8333, 0.3688], ["C", 0.5, 0.3333, 0.3688], ["C", 0.6667, 0.6667, 0.3688], ["C", 0.8333, 0.0, 0.3688], ["C", 0.6667, 0.1667, 0.3688], ["C", 0.8333, 0.5, 0.3688], ["C", 0.0, 0.8333, 0.3688], ["C", 0.0, 0.3333, 0.3688], ["H", 0.1667, 0.6667, 0.3452], ["H", 0.3333, 0.0, 0.3452], ["H", 0.1667, 0.1667, 0.3452], ["H", 0.3333, 0.5, 0.3452], ["H", 0.5, 0.8333, 0.3452], ["H", 0.5, 0.3333, 0.3452], ["H", 0.6667, 0.6667, 0.3452], ["H", 0.8333, 0.0, 0.3452], ["H", 0.6667, 0.1667, 0.3452], ["H", 0.8333, 0.5, 0.3452], ["H", 0.0, 0.8333, 0.3452], ["H", 0.0, 0.3333, 0.3452], ["Si", 0.0022, 0.5028, 0.999], ["Si", 0.1696, 0.8347, 0.0009], ["Si", 0.0034, 0.0054, 0.9996], ["Si", 0.1728, 0.3384, 0.0016], ["Si", 0.335, 0.6669, 0.0036], ["Si", 0.3326, 0.1743, 0.0011], ["Si", 0.5048, 0.5069, 0.0009], ["Si", 0.6738, 0.8356, 0.0005], ["Si", 0.5, 0.9976, 0.0018], ["Si", 0.6673, 0.3366, 0.0014], ["Si", 0.8396, 0.6734, 0.9996], ["Si", 0.8301, 0.1686, 0.9971], ["C", 0.1672, 0.6679, 0.015], ["C", 0.3345, 0.0045, 0.0135], ["C", 0.1666, 0.1694, 0.0151], ["C", 0.3373, 0.5029, 0.0157], ["C", 0.504, 0.8336, 0.015], ["C", 0.5013, 0.3377, 0.0147], ["C", 0.672, 0.6697, 0.0143], ["C", 0.8365, 0.0062, 0.0129], ["C", 0.6675, 0.1679, 0.0136], ["C", 0.8367, 0.5036, 0.0134], ["C", 0.0046, 0.8389, 0.0137], ["C", 0.9996, 0.334, 0.012], ["Si", 0.1659, 0.6664, 0.0561], ["Si", 0.3331, 0.0009, 0.0556], ["Si", 0.1663, 0.1666, 0.056], ["Si", 0.3343, 0.5002, 0.0565], ["Si", 0.5011, 0.8332, 0.0562], ["Si", 0.5, 0.3342, 0.0559], ["Si", 0.6675, 0.6668, 0.0556], ["Si", 0.8341, 0.0018, 0.055], ["Si", 0.6675, 0.1667, 0.0554], ["Si", 0.8342, 0.5009, 0.0553], ["Si", 0.0007, 0.8344, 0.0554], ["Si", 0.999, 0.3327, 0.0548], ["C", 0.1667, 0.5, 0.0694], ["C", 0.3333, 0.8333, 0.0694], ["C", 0.1667, 1.0, 0.0694], ["C", 0.3333, 0.3333, 0.0694], ["C", 0.5, 0.6667, 0.0694], ["C", 0.5, 0.1667, 0.0694], ["C", 0.6667, 0.5, 0.0694], ["C", 0.8333, 0.8333, 0.0694], ["C", 0.6667, 1.0, 0.0694], ["C", 0.8333, 0.3333, 0.0694], ["C", 0.0, 0.6667, 0.0694], ["C", 0.0, 0.1667, 0.0694], ["Si", 0.1667, 0.5, 0.1112], ["Si", 0.3333, 0.8333, 0.1112], ["Si", 0.1667, 1.0, 0.1112], ["Si", 0.3333, 0.3333, 0.1112], ["Si", 0.5, 0.6667, 0.1112], ["Si", 0.5, 0.1667, 0.1112], ["Si", 0.6667, 0.5, 0.1112], ["Si", 0.8333, 0.8333, 0.1112], ["Si", 0.6667, 1.0, 0.1112], ["Si", 0.8333, 0.3333, 0.1112], ["Si", 0.0, 0.6667, 0.1112], ["Si", 0.0, 0.1667, 0.1112], ["C", 0.1667, 0.6667, 0.1251], ["C", 0.3333, 0.0, 0.1251], ["C", 0.1667, 0.1667, 0.1251], ["C", 0.3333, 0.5, 0.1251], ["C", 0.5, 0.8333, 0.1251], ["C", 0.5, 0.3333, 0.1251], ["C", 0.6667, 0.6667, 0.1251], ["C", 0.8333, 0.0, 0.1251], ["C", 0.6667, 0.1667, 0.1251], ["C", 0.8333, 0.5, 0.1251], ["C", 0.0, 0.8333, 0.1251], ["C", 0.0, 0.3333, 0.1251], ["Si", 0.1667, 0.6667, 0.1668], ["Si", 0.3333, 0.0, 0.1668], ["Si", 0.1667, 0.1667, 0.1668], ["Si", 0.3333, 0.5, 0.1668], ["Si", 0.5, 0.8333, 0.1668], ["Si", 0.5, 0.3333, 0.1668], ["Si", 0.6667, 0.6667, 0.1668], ["Si", 0.8333, 0.0, 0.1668], ["Si", 0.6667, 0.1667, 0.1668], ["Si", 0.8333, 0.5, 0.1668], ["Si", 0.0, 0.8333, 0.1668], ["Si", 0.0, 0.3333, 0.1668], ["C", 1.0, 0.5, 0.1806], ["C", 0.1667, 0.8333, 0.1806], ["C", 0.0, 0.0, 0.1806], ["C", 0.1667, 0.3333, 0.1806], ["C", 0.3333, 0.6667, 0.1806], ["C", 0.3333, 0.1667, 0.1806], ["C", 0.5, 0.5, 0.1806], ["C", 0.6667, 0.8333, 0.1806], ["C", 0.5, 1.0, 0.1806], ["C", 0.6667, 0.3333, 0.1806], ["C", 0.8333, 0.6667, 0.1806], ["C", 0.8333, 0.1667, 0.1806], ["Si", 1.0, 0.5, 0.2224], ["Si", 0.1667, 0.8333, 0.2224], ["Si", 0.0, 0.0, 0.2224], ["Si", 0.1667, 0.3333, 0.2224], ["Si", 0.3333, 0.6667, 0.2224], ["Si", 0.3333, 0.1667, 0.2224], ["Si", 0.5, 0.5, 0.2224], ["Si", 0.6667, 0.8333, 0.2224], ["Si", 0.5, 1.0, 0.2224], ["Si", 0.6667, 0.3333, 0.2224], ["Si", 0.8333, 0.6667, 0.2224], ["Si", 0.8333, 0.1667, 0.2224], ["C", 0.1667, 0.6667, 0.2363], ["C", 0.3333, 0.0, 0.2363], ["C", 0.1667, 0.1667, 0.2363], ["C", 0.3333, 0.5, 0.2363], ["C", 0.5, 0.8333, 0.2363], ["C", 0.5, 0.3333, 0.2363], ["C", 0.6667, 0.6667, 0.2363], ["C", 0.8333, 0.0, 0.2363], ["C", 0.6667, 0.1667, 0.2363], ["C", 0.8333, 0.5, 0.2363], ["C", 0.0, 0.8333, 0.2363], ["C", 0.0, 0.3333, 0.2363], ["H", 0.1667, 0.6667, 0.2599], ["H", 0.3333, 0.0, 0.2599], ["H", 0.1667, 0.1667, 0.2599], ["H", 0.3333, 0.5, 0.2599], ["H", 0.5, 0.8333, 0.2599], ["H", 0.5, 0.3333, 0.2599], ["H", 0.6667, 0.6667, 0.2599], ["H", 0.8333, 0.0, 0.2599], ["H", 0.6667, 0.1667, 0.2599], ["H", 0.8333, 0.5, 0.2599], ["H", 0.0, 0.8333, 0.2599], ["H", 0.0, 0.3333, 0.2599], ["O", 0.3055, 0.6651, 0.6406], ["Sm", 0.8436, 0.9963, 0.8629], ["O", 0.5005, 0.0053, 0.6411], ["Sm", 0.4053, 0.096, 0.6768], ["O", 0.6331, 0.7322, 0.744], ["Al", 0.8528, 0.3632, 0.6594], ["O", 0.4826, 0.3557, 0.9183], ["O", 0.474, 0.7487, 0.694], ["O", 0.2671, 0.7206, 0.9155], ["O", 0.2991, 0.0265, 0.9043], ["O", 0.1571, 0.5693, 0.6916], ["O", 0.8152, 0.9425, 0.6933], ["Sm", 0.2955, 0.2184, 0.8822], ["O", 0.3357, 0.2939, 0.7754], ["O", 0.1257, 0.801, 0.6378], ["O", 0.8457, 0.7867, 0.8539], ["Sm", 0.3757, 0.889, 0.8809], ["Sm", 0.6355, 0.9698, 0.6745], ["O", 0.5383, 0.3328, 0.8522], ["O", 0.2809, 0.4723, 0.8096], ["O", 0.3262, 0.6632, 0.9674], ["Sm", 0.3116, 0.4953, 0.6743], ["O", 0.2594, 0.7286, 0.8083], ["O", 0.2506, 0.5688, 0.7563], ["O", 0.8531, 0.2704, 0.6928], ["Sm", 0.7365, 0.3117, 0.8596], ["O", 0.0378, 0.0435, 0.898], ["O", 0.8696, 0.1217, 0.8202], ["Al", 0.9497, 0.7083, 0.8662], ["O", 0.1975, 0.3474, 0.9662], ["O", 0.5965, 0.896, 0.8606], ["O", 0.1445, 0.3152, 0.7071], ["O", 0.6824, 0.3403, 0.6405], ["Sm", 0.5279, 0.878, 0.8113], ["Sm", 0.1287, 0.2351, 0.7992], ["Al", 0.6556, 0.4792, 0.6649], ["O", 0.329, 0.1939, 0.9648], ["O", 0.503, 0.5106, 0.9644], ["O", 0.803, 0.6489, 0.6404], ["Sm", 0.511, 0.814, 0.938], ["O", 0.9157, 0.6822, 0.9042], ["Al", 0.104, 0.9016, 0.6695], ["Sm", 0.4802, 0.1518, 0.9367], ["O", 0.8878, 0.7997, 0.7612], ["O", 0.1351, 0.7989, 0.8575], ["O", 0.0054, 0.5064, 0.6403], ["O", 0.504, 0.4821, 0.6427], ["Sm", 0.6624, 0.5837, 0.8337], ["O", 0.2256, 0.1912, 0.8363], ["Sm", 0.0557, 0.8836, 0.9292], ["Sm", 0.8392, 0.6346, 0.7266], ["Sm", 0.022, 0.4134, 0.7328], ["O", 0.1777, 0.0741, 0.6878], ["O", 0.0617, 0.6746, 0.7404], ["Sm", 0.4585, 0.5419, 0.7725], ["O", 0.527, 0.2043, 0.7661], ["O", 0.809, 0.4721, 0.6849], ["O", 0.0123, 0.0155, 0.9634], ["Al", 0.5601, 0.6639, 0.7108], ["O", 0.2447, 0.3482, 0.9128], ["O", 0.408, 0.99, 0.8347], ["O", 0.4962, 0.9127, 0.7615], ["O", 0.662, 0.3348, 0.9657], ["Al", 0.6857, 0.3576, 0.776], ["O", 0.5799, 0.7068, 0.8088], ["O", 0.8225, 0.1719, 0.9591], ["O", 0.9493, 0.7921, 0.689], ["O", 0.6814, 0.8354, 0.9649], ["O", 0.5774, 0.0225, 0.9127], ["Al", 0.7493, 0.1733, 0.9222], ["O", 0.7819, 0.3991, 0.7424], ["Al", 0.7055, 0.3058, 0.708], ["O", 0.0749, 0.0968, 0.7528], ["O", 0.158, 0.325, 0.6411], ["Al", 0.8522, 0.2337, 0.7941], ["Al", 0.1921, 0.5542, 0.7939], ["O", 0.6732, 0.6365, 0.6872], ["Sm", 0.4126, 0.1924, 0.8116], ["O", 0.5934, 0.107, 0.7104], ["Al", 0.1793, 0.6638, 0.9491], ["Sm", 0.2979, 0.7598, 0.7258], ["Sm", 0.2939, 0.2405, 0.7274], ["Al", 0.502, 0.0613, 0.7451], ["O", 0.636, 0.4787, 0.7893], ["O", 0.0194, 0.5168, 0.9626], ["O", 0.2361, 0.8443, 0.6832], ["Sm", 0.7202, 0.5108, 0.9319], ["O", 0.3248, 0.1541, 0.639], ["O", 0.198, 0.9704, 0.8013], ["O", 0.8312, 0.1678, 0.7587], ["O", 0.8345, 0.1855, 0.641], ["O", 0.9853, 0.9593, 0.6422], ["Sm", 0.8255, 0.9604, 0.7454], ["Al", 0.2243, 0.8584, 0.8241], ["Sm", 0.0307, 0.1966, 0.9316], ["O", 0.4247, 0.4868, 0.7188], ["O", 0.4932, 0.9815, 0.9662], ["Sm", 0.1181, 0.9076, 0.7575], ["O", 0.85, 0.5368, 0.8495], ["O", 0.715, 0.3097, 0.9102], ["Sm", 0.0111, 0.1537, 0.6743], ["O", 0.3293, 0.0111, 0.7306], ["O", 0.549, 0.3245, 0.6945], ["O", 0.8667, 0.1787, 0.8952], ["O", 0.0181, 0.3973, 0.7889], ["Al", 0.8107, 0.7948, 0.6657], ["O", 0.1747, 0.8198, 0.9643], ["Al", 0.3561, 0.3665, 0.9445], ["O", 0.6844, 0.8311, 0.6418], ["O", 0.7261, 0.2799, 0.8071], ["O", 0.8533, 0.6867, 0.9639], ["Al", 0.1646, 0.6782, 0.6607]]}, "definitions": "The barrier for holes is the channel's valence edge less the insulator's, and that for electrons is the insulator's conduction edge less the channel's. By our own rule, the glass's valence edge passes over one filled level for every 20 anions, which in oxides usually puts it 0.2 to 0.7 eV under the highest, and with nitrogen can put it further. Its conduction edge passes over up to as many empty levels that are spread over fewer than ten atoms.", "run_times": ["r²SCAN and HSE06 on the channel's crystal in our DFT code (8 atoms): 8 s on 16 vCPUs (Intel Xeon).", "melt, quench and vibrations of the glass with PET-MAD, 6 runs (105 atoms): 971 to 1,984 s each on 4 vCPUs (AMD EPYC, Intel Xeon).", "r²SCAN relaxation of the glass in our DFT code, 6 runs (105 atoms): 151 to 386 s each on 16 vCPUs (Intel Xeon).", "levels of the glass in our DFT code, once with HSE06 and twice with dielectric-dependent PBE0, 6 runs (105 atoms): 282 to 460 s each on 16 vCPUs (Intel Xeon).", "melt and quench of the insulator on the channel with PET-MAD, 10 runs (280 atoms): 544 to 1,414 s each on 16 vCPUs (AMD EPYC, Intel Xeon).", "r²SCAN relaxation of the stack in our DFT code, 10 runs (376 atoms): 192 to 633 s each on 16 vCPUs (Intel Xeon)."]}